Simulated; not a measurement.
{"formula": "Ta3V3Rh2", "space_group": "Pmm2", "property": "relaxed structure and formation energy", "method": {"name": "r²SCAN", "program": "dft", "known_error": "On alloys and other crystals with few anions or none in our tests, it missed measured formation enthalpies by 0.05 eV per atom and volumes by 1.5% on average. Its competing phases and elements may have used any of our builds. Put on one zero, their energies agreed within 0.13 meV per atom in nine of ten, but about one magnetic run in fifty ended in another state."}, "notes": ["A learned potential took the relaxation's first steps, and DFT finished it. No distortion of lower symmetry was looked for, except any that an order of spins or orbitals brings, so the crystal may be unstable against one.", "The values with spin–orbit coupling rest on a further run, with no atom moved. All the others leave it out.", "The hull is built from a list of measured and predicted phases of these elements, in the same method. Most of those were relaxed by a learned potential and then loosely by DFT, which in a few left the potential's cell as it was.", "In our tests the cohesive energies of 22 transition metals missed by 0.4 eV per atom on average, and a compound carries its elements' errors in proportion.", "The states at the Fermi level are averaged over about 0.1 eV.", "A label such as Ta1 counts that element's sites, in the structure's order.", "The formation energy is relative to bcc Ta, bcc V and fcc Rh.", "Our list of phases has no other structure of this formula, so none was compared."], "structure": {"cell": {"a": 4.907, "b": 5.047, "c": 4.94}, "sites": [["Ta", "1a", 0, 0, 0], ["Ta", "2h", 0.5, 0.2507, 0.2623], ["V", "1a", 0, 0, 0.5022], ["V", "2f", 0.2494, 0.5, 0.7559], ["Rh", "1b", 0, 0.5, 0.2587], ["Rh", "1c", 0.5, 0, 0.7568]], "relaxed_in": "r²SCAN", "before_relaxation": {"source": "a calculated one from the Open Quantum Materials Database", "space_group": "Pmm2", "cell": {"a": 4.916, "b": 5.072, "c": 4.956}, "sites": [["Ta", "1a", 0, 0, 0], ["Ta", "2h", 0.5, 0.2507, 0.2569], ["V", "1a", 0, 0, 0.5026], ["V", "2f", 0.2493, 0.5, 0.7517], ["Rh", "1b", 0, 0.5, 0.2561], ["Rh", "1c", 0.5, 0, 0.7515]]}}, "values": {"formation_energy_eV_per_atom": -0.301, "energy_above_hull_meV_per_atom": 66, "cohesive_energy_eV_per_atom": 6.4, "band_gap_eV": 0.0, "states_at_fermi_level_per_eV_per_atom": 0.52, "unenhanced_sommerfeld_coefficient_mJ_per_K2_per_mol_of_atoms": 1.23, "density_g_per_cm3": 12.24, "volume_Å3_per_atom": 15.29, "magnetic_order": "none", "formation_energy_with_spin_orbit_eV_per_atom": -0.304, "band_gap_with_spin_orbit_eV": 0.0, "states_at_fermi_level_with_spin_orbit_per_eV_per_atom": 0.53, "dimensions_of_bonding": 3, "is_polar": true, "nearest_neighbours_Å": {"V–V": 2.45, "Ta–V": 2.46, "Ta–Ta": 2.52, "Ta–Rh": 2.73, "V–Rh": 2.74}, "neighbours": {"Ta1": "6 V (1 at 2.46, 1 at 2.48 and 4 at 3.05 Å), 4 Rh (2 at 2.73 and 2 at 2.83 Å) and 4 Ta at 3.05 Å", "Ta2": "4 Ta (1 at 2.52, 1 at 2.53 and 2 at 3.05 Å), 4 Rh (1 at 2.75, 2 at 2.76 and 1 at 2.80 Å) and 6 V (2 at 3.00, 2 at 3.01 and 2 at 3.06 Å)", "V1": "6 Ta (1 at 2.46, 1 at 2.48 and 4 at 3.00 Å), 4 Rh (2 at 2.76 and 2 at 2.80 Å) and 4 V at 3.07 Å", "V2": "4 V (1 at 2.45, 1 at 2.46 and 2 at 3.07 Å), 4 Rh (1 at 2.74, 1 at 2.77 and 2 at 2.81 Å) and 6 Ta (2 at 3.01, 2 at 3.05 and 2 at 3.06 Å)", "Rh1": "6 V (2 at 2.74, 2 at 2.77 and 2 at 2.80 Å) and 6 Ta (4 at 2.76 and 2 at 2.83 Å) [icosahedron]", "Rh2": "6 Ta (2 at 2.73, 2 at 2.75 and 2 at 2.80 Å) and 6 V (2 at 2.76 and 4 at 2.81 Å) [icosahedron]"}, "lowest_mixture_of_other_formulas": [{"formula": "Ta2V3Rh", "space_group": "P6_3/mmc", "share_of_atoms": 0.75, "formation_energy_eV_per_atom": -0.314, "structure_is_by_analogy": true}, {"formula": "TaRh2", "space_group": "I4_1/amd", "share_of_atoms": 0.15, "formation_energy_eV_per_atom": -0.633, "structure_is_from": "our own calculations"}, {"formula": "Ta3Rh", "space_group": "Pm-3n", "share_of_atoms": 0.1, "formation_energy_eV_per_atom": -0.364, "structure_is_by_analogy": true}], "energy_above_that_mixture_meV_per_atom": 66}, "notes_on_the_results": {"notes": ["No lower state came from starting with parallel or opposed spins."]}, "run_times": {"relaxation_and_ground_state": ["The learned potential PET-OMat, first guess at the structure, which DFT may not use (8 atoms): 9 s on 4 vCPUs (AMD EPYC).", "r²SCAN single point, 7 runs (8 atoms): from 12 s (250 k-points, light settings) to 31 s (96 k-points, spin-polarised) on 4 vCPUs, summing to 2.1 min.", "r²SCAN single point, 5 runs (16 atoms, spin-polarised, light settings): from 12 s (5×5×5 k-mesh) to 42 s (128 k-points) on 16 vCPUs, summing to 2.0 min.", "r²SCAN relaxation (8 atoms, 336 k-points, 5 steps): 7 s on 16 vCPUs (AMD EPYC).", "r²SCAN single point with band energies (8 atoms, 360 k-points, bands at 318 k-points): 17 s on 16 vCPUs (Intel Xeon).", "r²SCAN single point with density of states (8 atoms, 192 k-points, 1,536-point k-mesh for the density of states): 11 s on 16 vCPUs (Intel Xeon).", "r²SCAN+SOC single point with density of states (8 atoms, 192 k-points, 1,536-point k-mesh for the density of states): 41 s on 16 vCPUs (Intel Xeon).", "Together these used 61 vCPU-minutes."]}}